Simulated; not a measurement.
{"formula": "AgCu3Se2", "space_group": "C2/m", "property": "band gap", "method": {"name": "HSE06, without phonons or spin–orbit coupling", "program": "dft", "known_error": "In our tests HSE06 closed several narrow gaps, of up to 0.3 eV, and an optical one of 0.75 eV. A zero can also be false where the real crystal has a lower symmetry."}, "notes": ["The calculation keeps the crystal's symmetry, so it could miss a gap that needs orbitals or charges to order, or atoms to pair.", "The remaining notes are on the crystal's structure and ground state.", "r²SCAN puts Cu's and Ag's filled d levels too high, so such a compound's gap is typically 0.6 to 1.1 eV too narrow, and can close."], "values": {"band_gap_eV": 0.0}, "structure": {"cell": {"a": 14.723, "b": 4.075, "c": 8.131, "beta": 121.8}, "sites": [["Ag", "4i", 0.1175, 0, 0.1361], ["Cu", "4i", 0.0916, 0, 0.7785], ["Cu", "4i", 0.3119, 0, 0.0215], ["Cu", "4i", 0.3962, 0, 0.4024], ["Se", "4i", 0.2196, 0, 0.682], ["Se", "4i", 0.4897, 0, 0.7568]], "relaxed_in": "r²SCAN", "starting_structure": "a calculated one from the Alexandria database"}, "ground_state": {"method": "r²SCAN", "program": "dft", "energy_above_hull_meV_per_atom": 64, "band_gap_eV": 0.0, "magnetic_order": "none"}, "notes_on_the_results": {"notes": ["The bands touch, cross or nearly do, so any gap is under 0.05 eV.", "The band edges aren't followed once the gap has closed, so how far the bands overlap or have crossed is unknown."]}, "run_times": {"this_property": ["HSE06 single point with band energies (12 atoms, 108 k-points, bands at 6 k-points): 52 s on 16 vCPUs (AMD EPYC).", "HSE06 single point (12 atoms, 108 k-points): 43 s on 16 vCPUs (Intel Xeon).", "Together these used 25 vCPU-minutes."]}}